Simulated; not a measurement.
{"formula": "Tl2CeSb2S6", "space_group": "C2/m", "property": "band gap", "method": {"name": "HSE06, without phonons or spin–orbit coupling, but for the values that name the coupling", "program": "dft", "known_error": "In our three tests on gaps that end in an empty f level, HSE06 without spin–orbit coupling lay 0 to 1.1 eV above the measured optical gap."}, "notes": ["The change that spin–orbit coupling makes to the gap is from HSE06 made self-consistent with it.", "Coordinates of k are in the reciprocal axes of the conventional cell.", "The remaining notes are on the crystal's structure and ground state.", "r²SCAN leaves the 4f electron of trivalent Ce at the Fermi level, which can make an insulator a metal. A partly filled 4f shell has several states in r²SCAN, and a calculation can end in one that is up to 0.1 eV per atom above the lowest."], "caution": "The crystal's structure or ground state is in some doubt; see the notes after the results.", "structure": {"cell": {"a": 6.916, "b": 12.09, "c": 7.708, "beta": 107.96}, "sites": [["Tl", "4g", 0, 0.1671, 0], ["Ce", "2c", 0, 0, 0.5], ["Sb", "4h", 0, 0.3322, 0.5], ["S", "4i", 0.2622, 0, 0.2975], ["S", "8j", 0.2324, 0.167, 0.6994]], "relaxed_in": "r²SCAN+rVV10", "starting_structure": "a calculated one from the Alexandria database"}, "values": {"band_gap_eV": 1.54, "gap_type": "indirect", "valence_top_at": "Γ", "conduction_bottom_at": "zone-boundary point k = (0, 1, 0.5)", "least_direct_gap_eV": 1.61, "least_direct_gap_at": "Γ", "band_gap_with_spin_orbit_eV": 1.4, "least_direct_gap_with_spin_orbit_eV": 1.46}, "ground_state": {"method": "r²SCAN+rVV10", "program": "dft", "energy_above_hull_meV_per_atom": 68, "band_gap_eV": 0.69, "band_gap_with_spin_orbit_eV": 0.6, "magnetic_order": "none"}, "notes_on_the_results": {"notes": ["The coupling changes the ground state's gap by at most a third, and on average narrows its direct gaps by under a third of the least one, so the bands are taken not to be inverted by it.", "The remaining notes are on the crystal's structure and ground state.", "Its Ce comes out tetravalent, with no moment, which is doubtful in a compound without N, O, F or Cl: in our tests Ce was trivalent in all 30 such compounds that had a gap and a measured structure, though most of their formulas ask for that. So the real crystal, if it exists, may have moments on Ce, and then a narrower gap or none, whatever the method's usual error."]}, "run_times": {"this_property": ["HSE06 single point with band energies, 3 runs (11 atoms): from 1.7 min (18 k-points, bands at 8 k-points) to 2.9 min (4×4×4 k-mesh, bands at 4 k-points) on 16 vCPUs, summing to 6.7 min.", "HSE06+SOC single point with band energies (11 atoms, 30 k-points, bands at 3 k-points): 12 min on 16 vCPUs (AMD EPYC).", "Together these used 5.1 vCPU-hours."]}}